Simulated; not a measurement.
{"formula": "NbRhPdCu", "space_group": "I-4m2", "property": "orbital make-up of the electronic states", "method": {"name": "r²SCAN, with Löwdin's projections of the states", "program": "our DFT code", "known_error": "In our tests on 61 crystals, our DFT code and VASP agreed within 0.05 eV on a centre and 1 point on a share nine times in ten, but another choice of orbitals often changes a share by 10 to 60% of itself, and typically moves a centre by 0.1 eV, or by 0.3 for an early metal's d and 0.7 for a metal's p."}, "notes": ["Our DFT code projects the states on free atoms' orbitals, made orthogonal by Löwdin's method, and our own script averages over energy, so counts and shares are approximate.", "A shell's centre is the mean energy of the middle 80% of its filled states, over all its element's atoms, and its marks are the means around their 10% and 90% points. Its count includes its share of the bonds, so a formally empty shell has one too.", "Energies are from the Fermi level, and states are counted down to −12 eV, or −17 for Nb 4d. A shell may have gaps between its marks, so its centre is a mean and needn't be a level. Weight in a distant band can pull a mark far out, and the centre too.", "Densities of states are of both spins, and are converged to about 5%, except beside narrow peaks and in dips. Those at the Fermi level are averaged over about 0.1 eV, so beside a steep edge they take in its tail.", "The rest of the states lies in shells that aren't named, such as most elements' outer s, or in no orbital, as between the atoms. Most metals' empty p shells aren't projected on, so their neighbours' counts and shares take in part of that weight."], "structure": {"cell": {"a": 3.926, "c": 7.452}, "sites": [["Nb", "2a", 0, 0, 0], ["Rh", "2c", 0, 0.5, 0.25], ["Pd", "2d", 0, 0.5, 0.75], ["Cu", "2b", 0, 0, 0.5]], "relaxed_in": "r²SCAN", "starting_structure": "a calculated one from the Alexandria database"}, "values": {"filled_shells": {"Nb 4d": {"electrons_per_atom": 4.1, "centre_eV": -2.99, "lower_mark_eV": -5.4, "upper_mark_eV": -0.6}, "Rh 4d": {"electrons_per_atom": 8.3, "centre_eV": -2.78, "lower_mark_eV": -5.0, "upper_mark_eV": -1.1}, "Pd 4d": {"electrons_per_atom": 9.2, "centre_eV": -3.88, "lower_mark_eV": -5.3, "upper_mark_eV": -1.7}, "Cu 3d": {"electrons_per_atom": 9.7, "centre_eV": -2.95, "lower_mark_eV": -4.5, "upper_mark_eV": -1.6}}, "states_at_the_fermi_level_per_eV_per_atom": 0.44, "mean_states_per_eV_per_atom_in_ranges_from_the_fermi_level": {"−1.5 to 0 eV": 0.81, "−0.3 to 0 eV": 0.48, "0 to 0.3 eV": 0.41, "0 to 1.5 eV": 0.61}, "shares_at_the_fermi_level_percent": {"Nb 4d": 42, "Rh 4d": 21, "Pd 4d": 11, "Cu 3d": 7, "the rest": 20}, "states_at_the_fermi_level_per_eV_per_atom_of_its_element": {"Nb 4d": 0.74, "Rh 4d": 0.37, "Pd 4d": 0.19, "Cu 3d": 0.13}}, "ground_state": {"method": "r²SCAN", "program": "our DFT code", "energy_above_hull_meV_per_atom": 0, "magnetic_order": "none"}, "notes_on_the_results": {"notes": ["Within 1.5 eV of the Fermi level the density of states, per eV and atom and averaged over about 0.1 eV, is highest (1.89) at the lower end of that range. Within 1.5 eV of the Fermi level it is lowest (0.35) at +0.35 eV."]}, "run_times": {"this_property": ["Our DFT code, r²SCAN single point with density of states (4 atoms, 10×10×10 k-mesh, 19×19×19 k-mesh for the density of states): 50 s on 4 vCPUs (AMD EPYC)."]}}